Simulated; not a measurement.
{"formula": "Rb2Bi2(SeO3)3F2", "space_group": "Cm", "property": "elastic stiffness", "method": {"name": "r²SCAN, from the stresses under strains of about 1% with the atoms relaxed, at 0 K", "program": "dft", "known_error": "In our tests of r²SCAN on semiconductors and insulators without moments, the bulk modulus was typically 6% from the measured one (167 crystals), and the shear modulus 4%, mostly too high (57)."}, "notes": ["The constants are the independent ones, in Voigt's notation, with x along a and y in the plane of a and b.", "The first three moduli are a polycrystal's, as Hill's means of Reuss's and Voigt's bounds, and they give the sound speeds and the Debye temperature. The hydrostatic bulk modulus is a single crystal's, in the limit of zero pressure. The minimum conductivity is Cahill's estimate of what vibrations alone would carry in the same solid fully disordered, at high temperature, and isn't the crystal's.", "An elastically stable crystal can still have unstable vibrations.", "The values leave out spin–orbit coupling.", "The remaining notes are on the crystal's structure and ground state.", "With spin–orbit coupling a gap in r²SCAN is usually too narrow, so it needn't be nearer the real one than the gap without."], "values": {"bulk_modulus_GPa": 40.5, "shear_modulus_GPa": 17.9, "young_modulus_GPa": 46.7, "poisson_ratio": 0.31, "elastically_stable": true, "elastic_constants_GPa": {"C11": 56.9, "C12": 21.3, "C13": 26.5, "C22": 84.5, "C23": 32.9, "C33": 69.8, "C44": 29.8, "C55": 17.7, "C66": 8.8, "C15": -2.7, "C25": 1.1, "C35": 10.4, "C46": -0.3}, "density_g_per_cm3": 5.51, "hydrostatic_bulk_modulus_GPa": 39.7, "bulk_modulus_bounds_GPa": [39.7, 41.4], "shear_modulus_bounds_GPa": [15.7, 20.0], "universal_anisotropy_index": 1.4, "bulk_over_shear_modulus": 2.27, "young_moduli_along_x_y_z_GPa": [43.3, 66.9, 43.6], "linear_compressibilities_along_x_y_z_per_TPa": [11.7, 6.0, 7.51], "longitudinal_sound_speed_km_per_s": 3.42, "transverse_sound_speed_km_per_s": 1.8, "mean_sound_speed_km_per_s": 2.01, "debye_temperature_K": 234, "minimum_lattice_thermal_conductivity_W_per_m_K": 0.59}, "structure": {"cell": {"a": 13.189, "b": 5.971, "c": 7.719, "beta": 92.91}, "sites": [["Rb", "2a", 0, 0, 0], ["Rb", "2a", 0.4246, 0, 0.3419], ["Bi", "2a", 0.1151, 0, 0.5226], ["Bi", "2a", 0.7115, 0, 0.1821], ["Se", "2a", 0.3088, 0, 0.8973], ["Se", "2a", 0.6117, 0, 0.7498], ["Se", "2a", 0.8432, 0, 0.5623], ["O", "2a", 0.1878, 0, 0.8135], ["O", "2a", 0.5843, 0, 0.9635], ["O", "2a", 0.9415, 0, 0.4246], ["O", "4b", 0.0378, 0.2849, 0.6683], ["O", "4b", 0.2723, 0.2842, 0.4775], ["O", "4b", 0.3092, 0.2237, 0.0357], ["F", "4b", 0.0973, 0.2522, 0.2669]], "relaxed_in": "r²SCAN", "starting_structure": "a measured one from the Crystallography Open Database"}, "ground_state": {"method": "r²SCAN", "program": "dft", "energy_above_hull_meV_per_atom": 0, "magnetic_order": "none"}, "notes_on_the_results": {"notes": ["The remaining notes are on the crystal's structure and ground state.", "Without spin–orbit coupling, a wide gap in r²SCAN of an oxide of Bi is typically within about 10% of the measured edge of absorption."]}, "run_times": {"this_property": ["r²SCAN relaxation in a fixed cell for the elastic constants, 9 runs (18 atoms, 60 k-points): from 31 s (5 steps) to 74 s (9 steps) on 16 vCPUs (AMD EPYC), summing to 8.4 min."]}}